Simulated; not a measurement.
{"formula": "La6AgIn", "space_group": "I4/mmm", "property": "electric field gradients and quadrupole couplings", "method": {"name": "r²SCAN", "program": "dft", "known_error": "In our tests on 74 crystals, 83 quadrupole couplings of various elements lay typically 10% from the measured ones, and within 25% four times in five, though small ones can be far off."}, "notes": ["The gradients are for atoms at rest. Vzz is the tensor's principal value of largest size. A coupling is the size of eQVzz/h, for the isotope's tabulated quadrupole moment Q (Stone, IAEA, INDC(NDS)-0833, 2021). A site's number counts its element's sites in the structure's order.", "Spin–orbit coupling is left out, which can move the gradients at and beside In. In our tests it moved some heavy elements' by next to nothing, and Bi's in Bi₂Se₃ by over half."], "caution": "Some of these results are doubtful; see the notes after them.", "values": {"sites": {"La1": {"Vzz_1e21_V_per_m2": -3.58, "asymmetry": 0.0, "isotope": "139La", "quadrupole_coupling_size_MHz": 17.8, "highest_NQR_line_MHz": 3.82}, "La2": {"Vzz_1e21_V_per_m2": -11.0, "asymmetry": 0.09, "isotope": "139La", "quadrupole_coupling_size_MHz": 54.7, "highest_NQR_line_MHz": 11.7}, "Ag": {"Vzz_1e21_V_per_m2": -2.63, "asymmetry": 0.0}, "In": {"Vzz_1e21_V_per_m2": -5.37, "asymmetry": 0.0, "Vzz_axis": "along c (towards a neighbouring La)", "isotope": "115In", "quadrupole_coupling_size_MHz": 100, "highest_NQR_line_MHz": 16.7}}}, "structure": {"cell": {"a": 5.675, "c": 16.23}, "sites": [["La", "4e", 0, 0, 0.2769], ["La", "8g", 0, 0.5, 0.1105], ["Ag", "2a", 0, 0, 0], ["In", "2b", 0, 0, 0.5]], "relaxed_in": "r²SCAN", "starting_structure": "a calculated one from the Alexandria database"}, "ground_state": {"method": "r²SCAN", "program": "dft", "energy_above_hull_meV_per_atom": 48, "magnetic_order": "none"}, "notes_on_the_results": {"notes": ["By Löwdin's projections, In's p orbital along the axis of Vzz holds 0.78 electrons, and the two across it 0.78 each on average. These counts move charge from anions to cations, so they compare only between sites with like neighbours, and to about 0.03 electron. In our tests an imbalance of under 0.2 electron followed the gradient poorly.", "At La1, La2 and Ag, a coarser mesh of k-points may change the gradient by up to a quarter, or by 0.04 × 10²¹ V/m² where it is small."]}, "run_times": {"this_property": ["r²SCAN single point with electric field gradients (8 atoms, 1,600 k-points): 14 s on 16 vCPUs (AMD EPYC).", "r²SCAN single point with electric field gradients (8 atoms, 800 k-points): 26 s on 4 vCPUs (AMD EPYC).", "r²SCAN single point (8 atoms, 392 k-points): 18 s on 4 vCPUs (AMD EPYC).", "Together these used 6.7 vCPU-minutes."]}}